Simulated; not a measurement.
{"formula": "Bi14WO24", "space_group": "P1", "property": "refractive index and optical absorption", "method": {"name": "r²SCAN with spin–orbit coupling, by independent particles, with the shift that would give HSE06's gap without the coupling, and without excitons, local fields or phonons", "program": "dft", "known_error": "In our tests it missed 15 measured gaps of compounds of Tl, Pb or Bi by 0.4 eV on average, mostly too low, and eight refractive indices were 4% too high."}, "notes": ["Each transition is smeared by 0.1 eV, which limits how well an onset is placed.", "The onsets share the error of HSE06's gap. In our tests on 25 oxides of early transition metals to which it gave 2 to 4 eV, HSE06 missed the measured gap, mostly an edge of absorption, by 0.4 eV on average, and was usually too wide.", "The remaining notes are on the crystal's structure and ground state.", "With spin–orbit coupling a gap in r²SCAN is usually too narrow, so it needn't be nearer the real one than the gap without."], "caution": "The crystal's structure or ground state is in some doubt; see the notes after the results.", "structure": {"cell": {"a": 8.773, "b": 8.8, "c": 10.597, "alpha": 114.23, "beta": 114.21, "gamma": 89.84}, "sites": [["Bi", "1a", 0, 0, 0], ["Bi", "1a", 0.0245, 0.4951, 0.3381], ["Bi", "1a", 0.0817, 0.9403, 0.6553], ["Bi", "1a", 0.1195, 0.4359, 0.0056], ["Bi", "1a", 0.2098, 0.872, 0.3162], ["Bi", "1a", 0.2791, 0.3493, 0.6588], ["Bi", "1a", 0.3452, 0.7786, 0.0061], ["Bi", "1a", 0.4249, 0.2823, 0.3375], ["Bi", "1a", 0.4896, 0.7442, 0.6555], ["Bi", "1a", 0.6183, 0.6896, 0.3416], ["Bi", "1a", 0.6874, 0.1558, 0.6603], ["Bi", "1a", 0.7745, 0.6607, -0.0007], ["Bi", "1a", 0.8266, 0.0866, 0.3356], ["Bi", "1a", 0.9086, 0.5609, 0.6925], ["W", "1a", 0.54, 0.1918, 0.9698], ["O", "1a", 0.0141, 0.6211, 0.1609], ["O", "1a", 0.0412, 0.033, 0.4832], ["O", "1a", 0.0638, 0.403, 0.5131], ["O", "1a", 0.1016, 0.8205, 0.8466], ["O", "1a", 0.1576, 0.518, 0.846], ["O", "1a", 0.1776, 0.3402, 0.244], ["O", "1a", 0.2252, 0.7109, 0.4849], ["O", "1a", 0.2555, 0.9786, 0.1557], ["O", "1a", 0.3127, 0.6776, 0.1627], ["O", "1a", 0.3793, 0.222, 0.4908], ["O", "1a", 0.4244, 0.3452, 0.0391], ["O", "1a", 0.4349, 0.5921, 0.7539], ["O", "1a", 0.4428, 0.0998, 0.7641], ["O", "1a", 0.5566, 0.8886, 0.494], ["O", "1a", 0.5527, 0.5485, 0.5], ["O", "1a", 0.5371, 0.0273, 0.0267], ["O", "1a", 0.6703, 0.8464, 0.245], ["O", "1a", 0.7538, 0.2874, 0.0369], ["O", "1a", 0.7362, 0.2216, 0.5088], ["O", "1a", 0.7988, 0.7623, 0.8463], ["O", "1a", 0.8593, 0.4635, 0.8468], ["O", "1a", 0.8854, 0.7263, 0.5078], ["O", "1a", 0.9345, 0.0957, 0.7559], ["O", "1a", 0.9517, 0.9145, 0.154]], "relaxed_in": "r²SCAN", "starting_structure": "a calculated one from the Materials Project"}, "values": {"refractive_index_at_long_wavelengths": 2.31, "electronic_permittivity": 5.33, "refractive_index_at_589_nm": 2.42, "refractive_index_at_589_nm_by_polarisation": {"at 15° from b": 2.41, "at 4° from a": 2.42, "at 24° from c": 2.43}, "birefringence_at_long_wavelengths": 0.017, "birefringence_at_589_nm": 0.019, "abbe_number": 15, "onset_of_direct_absorption_at_1_per_μm_eV": 3.62, "onset_above_band_gap_eV": 0.14, "onset_of_direct_absorption_at_10_per_μm_eV": 3.9, "direct_absorption_at_589_nm_per_μm": 0, "efficiency_of_an_ideal_solar_cell_0.5_μm_thick_by_direct_absorption_percent": 0.9}, "ground_state": {"method": "r²SCAN", "program": "dft", "energy_above_hull_meV_per_atom": 5, "magnetic_order": "none"}, "notes_on_the_results": {"notes": ["Every transition is moved up by 0.64 eV, which without the coupling would make the least direct gap 3.85 eV, as in HSE06. The coupling narrows r²SCAN's least direct gap by 0.33 eV, to 2.87 eV, which the shift makes 3.52 eV. It narrows r²SCAN's band gap by 0.32 eV, and the same change turns the 3.80 eV in HSE06 into 3.48 eV.", "The polarisations' onsets lie close together: their spread, from where one reaches 1 per μm to where all do, is 0.05 eV.", "Up to 11 eV, the mean ε₂, smoothed, has a peak of 7.1 at 5.1 eV.", "Without the coupling, by the same functional and shift, absorption would reach 1 per μm at 3.96 eV, which is 0.16 eV above its band gap of 3.80 eV; the index at 589 nm would be 2.35; the Abbe number would be 19.0; a film's efficiency would be 0.1%.", "The remaining notes are on the crystal's structure and ground state.", "The crystal's relaxation moved far from the starting structure.", "Learned potentials relaxed some other structures of this formula and put them higher, and DFT didn't calculate them, so one may still be lower.", "The ground state's band edges weren't searched for again with spin–orbit coupling, so its gap with that may be too wide.", "Without spin–orbit coupling, a wide gap in r²SCAN of an oxide of Bi is typically within about 10% of the measured edge of absorption."]}, "run_times": {"this_property": ["r²SCAN single point, 2 runs (39 atoms): 36 s (3×3×3 k-mesh) and 68 s (72 k-points) on 16 vCPUs (AMD EPYC).", "HSE06 single point with band energies (39 atoms, 12 k-points, bands at 9 k-points): 2.1 min on 32 vCPUs (AMD EPYC).", "r²SCAN+SOC single point with band energies (39 atoms, 3×3×3 k-mesh, with a search for the band edges over many further k-points): 1.7 min on 16 vCPUs (AMD EPYC).", "r²SCAN+SOC single point with independent-particle optics (39 atoms, 12 k-points, 96-point k-mesh for the optics, 278 empty bands): 57 min on 32 vCPUs (AMD EPYC).", "r²SCAN single point with independent-particle optics, 2 runs (39 atoms, 139 empty bands): 9.4 min (12 k-points, 96-point k-mesh for the optics) and 26 min (36 k-points) on 16 vCPUs (AMD EPYC).", "Together these used 42 vCPU-hours."]}}